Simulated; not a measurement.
{"formula": "CaRuO3", "space_group": "Cmcm", "property": "electronic permittivity and Born charges", "method": {"name": "HSE06 perturbation theory, with the ions held, on the structure from r²SCAN, in its magnetic order and averaged over that order's domains", "program": "dft", "known_error": "In our tests of HSE06 on 15 magnetic insulators, beside four in which it gave no value or didn't finish, the electronic permittivity was typically 6% from the measured one, and no crystal's mean error was much over 10%, except in two compounds of Eu, whose values were 20 and 51% too high, but no tested crystal had a moment on a 4d or 5d metal."}, "notes": ["The indices and the reflectance, at normal incidence, hold well below the gap and above the vibrations, and the polarisability is by Clausius and Mossotti's relation. A single permittivity is a mean over directions, and the single index and the reflectance follow from the mean electronic permittivity. The principal indices are listed lowest first, and the birefringence is their spread.", "Tensors have x along a and y in the plane of a and b, and a Born tensor is that of the atom at its site's listed position, with a row for each direction of the field. An element's sites are numbered in the structure's order.", "The structure's stability wasn't tested in HSE06.", "The remaining notes are on the crystal's structure and ground state.", "r²SCAN can choose the wrong magnetic order, or give one to a crystal that really has none."], "caution": "Some of these results are doubtful; see the notes after them.", "structure": {"cell": {"a": 3.132, "b": 9.772, "c": 7.289}, "sites": [["Ca", "4c", 0, 0.2499, 0.25], ["Ru", "4a", 0, 0, 0], ["O", "4c", 0, 0.929, 0.25], ["O", "8f", 0, 0.3728, 0.5514]], "relaxed_in": "r²SCAN", "starting_structure": "a calculated one from the Alexandria database"}, "values": {"electronic_permittivity": 6.31, "refractive_index": 2.51, "principal_refractive_indices": [2.105, 2.653, 2.73], "birefringence": 0.626, "reflectance_below_the_gap": 0.185, "electronic_polarisability_Å3_per_formula_unit": 8.51, "electronic_permittivity_tensor": [[7.45, 0, 0], [0, 4.43, 0], [0, 0, 7.04]], "born_charges_e": [{"site": "Ca", "mean": 2.67, "tensor": [[2.32, 0, 0], [0, 3.3, 0], [0, 0, 2.4]]}, {"site": "Ru", "mean": 4.99, "tensor": [[6.21, 0, 0], [0, 2.46, -0.81], [0, -2.03, 6.31]]}, {"site": "O1", "mean": -2.86, "tensor": [[-1.38, 0, 0], [0, -1.64, 0], [0, 0, -5.55]]}, {"site": "O2", "mean": -2.41, "tensor": [[-3.58, 0, 0], [0, -2.06, 0.12], [0, 0.23, -1.58]]}]}, "ground_state": {"method": "r²SCAN", "program": "dft", "energy_above_hull_meV_per_atom": 0, "magnetic_order": "antiferromagnetic"}, "notes_on_the_results": {"notes": ["Where the gap without exact exchange is narrow or closed, as it is here, HSE06's electronic permittivity can be far off.", "The remaining notes are on the crystal's structure and ground state.", "Without a U, the gap in r²SCAN of a compound with moments on an open d shell can be several times too narrow.", "The ground state leaves out spin–orbit coupling, which is strong on Ru, and can change or remove the moments, and with them the order and any gap."]}, "run_times": {"this_property": ["HSE06 single point (20 atoms, 40 k-points, spin-polarised): 45 s on 16 vCPUs (AMD EPYC).", "HSE06 DFPT permittivity and Born charges with their ground state (20 atoms, 40 k-points, spin-polarised): 30 min on 32 vCPUs (AMD EPYC).", "Together these used 16 vCPU-hours."]}}